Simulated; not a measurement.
{"formula": "MgNiMn3O8", "space_group": "R-3m", "property": "relaxed structure and formation energy", "method": {"name": "r²SCAN+U (U = 2.4 eV on Ni and 1.7 eV on Mn)", "program": "dft", "known_error": "On oxides and halides with a U in our tests, it missed measured formation enthalpies by 0.03 eV per atom and volumes by 1% on average. Its competing phases and elements may have used one too. Put on one zero, their energies agreed within 0.13 meV per atom in nine of ten, but about one magnetic run in fifty ended in another state."}, "notes": ["A learned potential took the relaxation's first steps, and DFT finished it. No distortion of lower symmetry was looked for, except any that an order of spins or orbitals brings, so the crystal may be unstable against one.", "The hull is built from a list of measured and predicted phases of these elements, in the same method. Most of those were relaxed by a learned potential and then loosely by DFT, which in a few left the potential's cell as it was.", "The energies of the metals with a U, and of O₂, F₂ and Cl₂, each have a shift that is fitted to measured formation enthalpies.", "A label such as O1 counts that element's sites, in the structure's order.", "The formation energy is relative to hcp Mg, Ni's fitted energy, Mn's fitted energy and O₂'s fitted energy.", "The relaxed crystal is itself among the listed phases, one from the Materials Project.", "In our tests on oxides, the gap in r²SCAN with a U missed measured ones by 0.5 eV on average, and was about as often too wide as too narrow.", "r²SCAN+U can choose the wrong magnetic order, or give one to a crystal that really has none."], "values": {"formation_energy_eV_per_atom": -1.94, "energy_above_hull_meV_per_atom": 43, "band_gap_eV": 2.13, "gap_is_direct": false, "least_direct_gap_eV": 2.43, "density_g_per_cm3": 4.47, "volume_Å3_per_atom": 10.75, "magnetic_order": "ferrimagnetic", "kind_of_order_is_decided_in_this_method": true, "net_moment_μB_per_formula_unit": 7.0, "dimensions_of_bonding": 3, "is_polar": false, "nearest_neighbours_Å": {"Mn–O": 1.9, "Mg–O": 2.06, "Ni–O": 2.08}, "neighbours": {"Mg": "6 O at 2.06 Å [MgO₆ octahedron, angles 82 to 98°]", "Ni": "6 O at 2.08 Å [NiO₆ octahedron, angles 80 to 100°]", "Mn": "6 O (4 at 1.90 and 2 at 1.93 Å) [MnO₆ octahedron, angles 82 to 98°]", "O1": "3 Mn at 1.93 Å", "O2": "2 Mn at 1.90 Å, 1 Mg at 2.06 Å and 1 Ni at 2.08 Å"}, "shortest_distances_of_other_pairs_Å": {"Mg–Mn": 2.9, "Mn–Mn": 2.9, "Ni–Mn": 2.93}, "lowest_mixture_of_other_formulas": [{"formula": "Mg2Mn3O8", "space_group": "R-3m", "share_of_atoms": 0.5, "formation_energy_eV_per_atom": -2.27, "structure_is_by_analogy": true}, {"formula": "NiMnO3", "space_group": "R-3", "share_of_atoms": 0.385, "formation_energy_eV_per_atom": -1.655, "structure_is_from": "the Materials Project"}, {"formula": "MnO2", "space_group": "P4_2/mnm", "share_of_atoms": 0.115, "formation_energy_eV_per_atom": -1.836, "structure_is_from": "the Materials Project"}], "energy_above_that_mixture_meV_per_atom": 43}, "structure": {"cell": {"a": 5.79, "c": 14.433}, "sites": [["Mg", "3a", 0, 0, 0], ["Ni", "3b", 0, 0, 0.5], ["Mn", "9e", 0.5, 0, 0], ["O", "6c", 0, 0, 0.2662], ["O", "18h", 0.1542, 0.8458, 0.5969]], "relaxed_in": "r²SCAN+U (U = 2.4 eV on Ni and 1.7 eV on Mn)", "before_relaxation": {"source": "a calculated one from the Materials Project", "space_group": "R-3m", "cell": {"a": 5.899, "c": 14.582}, "sites": [["Mg", "3a", 0, 0, 0], ["Ni", "3b", 0, 0, 0.5], ["Mn", "9e", 0.5, 0, 0], ["O", "6c", 0, 0, 0.2659], ["O", "18h", 0.1546, 0.8454, 0.5967]]}}, "notes_on_the_results": {"notes": ["Through its 6 O, Mg shares edges with 6 Mn, and corners with 6 Ni. Through its 6 O, Ni shares edges with 6 Mn, and corners with 6 Mg. Through its 6 O, Mn shares edges with 2 Mg, 2 Ni and 4 Mn.", "Learned potentials relaxed some other structures of this formula and put them higher, and DFT didn't calculate them. The nearest is in space group P-1, and is estimated to lie about 65 meV per atom higher.", "Occupations of the d shells' natural orbitals, out of 1 for each spin, with U = 1.7 eV on Mn and 2.4 eV on Ni: Ni, majority 1.00 × 3, 0.99 × 2 and minority 1.00 × 2, 0.99, 0.14 × 2; Mn, majority 1.00, 0.99 × 2, 0.51 × 2 and minority 0.32 × 2, 0.12, 0.11, 0.10.", "The band gap runs from the top of the valence bands at the zone-boundary point k = (0, 0.5, 1) in the minority spin to the bottom of the conduction bands at a point near k = (0, 0.44, 1.02) in the other. At their nearest, the two edges' k-points lie 0.07 Å⁻¹ apart. The least direct gap within one spin lies at the zone-boundary point k = (0, 0.5, 1). Here k is in the reciprocal axes of the conventional cell."]}, "run_times": {"relaxation_and_ground_state": ["The learned potential PET-OMat, first guess at the structure, which DFT may not use (13 atoms): 11 s on 4 vCPUs (Intel Xeon).", "r²SCAN+U single point, 14 runs: from 7 s (13 atoms, 50 k-points, light settings) to 27 s (26 atoms, 32 k-points, spin-polarised, light settings) on 4 vCPUs (AMD EPYC), summing to 3.7 min.", "r²SCAN+U relaxation, 2 runs (13 atoms, 4×4×4 k-mesh, spin-polarised): 17 s (4 steps) and 19 s (6 steps) on 4 vCPUs (AMD EPYC).", "r²SCAN+U single point with band energies, 3 runs (13 atoms, 7×7×7 k-mesh, spin-polarised): from 12 s (bands at 44 k-points) to 16 s (bands at 62 k-points) on 16 vCPUs (AMD EPYC), summing to 42 s.", "Together these used 29 vCPU-minutes."]}}